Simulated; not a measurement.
{"formula": "Ru2RhPt", "space_group": "P4mm", "property": "optical response and colour of a metal", "method": {"name": "r²SCAN", "program": "dft", "known_error": "In our tests on 21 metals, its reflectance near 633 nm missed the measured one by 4 percentage points in the median, but by 19 to 28 in copper, TiN and AuAl₂, and in an earlier test by 38 in VN."}, "notes": ["The spectrum is that of independent particles, without local fields or spin–orbit coupling. The free electrons' damping isn't calculated, but taken as 0.1 eV. The transitions between bands are smeared by 0.1 eV, and their lifetimes, which would smooth peaks and dips, are left out.", "A reflectance is a flat surface's at normal incidence, and the colour is that of its mirror reflection in daylight. They and ε are means over polarisations. The film is free-standing and has that mean ε, and the sunlight is AM1.5G. The sphere is far smaller than the wavelength, and a value for a range is a mean over photon energy. The dip is the lowest clear local minimum from 390 to 750 nm, and its place is only rough.", "The lowest plasmon is taken as the first energy at which ε₁ rises through zero with an ε₂ under 2, or under 5 if that zero is sharp."], "structure": {"cell": {"a": 2.696, "c": 7.702}, "sites": [["Ru", "1a", 0, 0, 0], ["Ru", "1b", 0.5, 0.5, 0.235], ["Rh", "1a", 0, 0, 0.479], ["Pt", "1b", 0.5, 0.5, 0.7422]], "relaxed_in": "r²SCAN", "starting_structure": "a calculated one from the Alexandria database"}, "values": {"unscreened_plasma_energy_of_free_electrons_eV": 8.25, "least_unscreened_plasma_energy_over_polarisations_eV": 6.97, "polarisation_of_plasmon_and_onset": "across c", "lowest_plasmon_eV": null, "interband_onset_eV": null, "reflectance_percent": {"450 nm": 75, "550 nm": 79, "633 nm": 79, "650 nm": 80}, "permittivity_at_633_nm": {"ε1": -33, "ε2": 38}, "dip_in_reflectance": {"wavelength_nm": 400, "reflectance_percent": 73}, "interband_ε2": {"0.5 eV": 185, "0.75 eV": 108, "1 eV": 84, "1.25 eV": 71, "1.5 eV": 53, "2 eV": 36, "3 eV": 20, "5 eV": 4.6}, "plasmonic_quality_−ε1/ε2_at_633_nm": 0.87, "colour_CIELAB": {"L*": 91, "a*": 0, "b*": 2, "C*": 2}, "sunlight_absorbed_by_an_opaque_piece_percent": 19, "daylight_through_a_10_nm_film_percent": 9, "width_of_hyperbolic_range_eV": 0.0, "absorption_of_a_small_sphere_in_water_um2_per_um3": {"400 to 700 nm": 6.6, "700 to 1350 nm": 1.5}, "mean_interband_ε2_from_800_to_2500_nm": 91}, "ground_state": {"method": "r²SCAN", "program": "dft", "energy_above_hull_meV_per_atom": 26, "magnetic_order": "none"}, "notes_on_the_results": {"notes": ["The free electrons' plasma energy is 8.25 eV (8.8 across c and 7.0 along c). The plasmon is given for light polarised across c, where the crystal conducts best. That polarisation's ε₁ first rises through zero at 9.28 eV, but with an ε₂ of 2.0 that is too damped to count as a plasmon. With such a loss a zero counts only if its width is under a fifth of its energy, and this one's width is 3.10 eV. That polarisation has no plasmon up to 24 eV.", "For light polarised across c, the ε₂ of the transitions between bands is already over 1 at 0.3 eV, the lowest energy that is looked at, so no onset is given.", "The absorption of a small sphere of it in water has no strong, clear peak between 0.5 and 5 eV, but rises to 55 μm² per μm³ by 5 eV. The sphere's plasmon needs ε₁ near −3.5 and a small ε₂."]}, "run_times": {"this_property": ["r²SCAN single point with independent-particle optics (4 atoms, 1,024 k-points, 75 bands, k·p interpolation between the k-points): 53 s on 4 vCPUs (AMD EPYC)."]}}